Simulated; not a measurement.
{"formula": "BaSn2Sb2", "space_group": "R-3m", "property": "plasma frequency and Fermi velocity", "method": {"name": "r²SCAN+rVV10", "program": "The DFT code and BoltzTraP2 26.3.1", "known_error": "In our tests on 28 metals, its plasma frequencies missed the measured ones by 13% in the median and were mostly too high, most of all in the magnets Fe and FeSn, at 1.7 and 2.6 times the measured."}, "notes": ["The remaining notes are on the crystal's structure and ground state.", "The ground state's two gaps alone don't show whether spin–orbit coupling has inverted the bands."], "caution": "Some of these results are doubtful; see the notes after them.", "structure": {"cell": {"a": 4.494, "c": 33.429}, "sites": [["Ba", "3a", 0, 0, 0], ["Sn", "6c", 0, 0, 0.4454], ["Sb", "6c", 0, 0, 0.2646]], "relaxed_in": "r²SCAN+rVV10", "starting_structure": "a calculated one from the Alexandria database"}, "values": {"plasma_frequency_eV": null, "rms_fermi_velocity_1e5_m_per_s": null, "resistivity_times_mean_free_path_1e-16_ohm_m2": null}, "ground_state": {"method": "r²SCAN+rVV10", "program": "dft", "energy_above_hull_meV_per_atom": 106, "magnetic_order": "none"}, "notes_on_the_results": {"notes": ["The sums over the Fermi surface are at 300 K, without spin–orbit coupling. The plasma frequency is Drude's, unscreened. All electrons are taken to have one mean free path λ, which isn't calculated. Correlations that make electrons heavier are left out. The figures below failed a check, so they are only a guide, and aren't given as values.", "The plasma frequency is 0.17 eV in the ab plane and 0.22 along c, with a root mean square of 0.19. The root-mean-square velocity is 3.33 × 10⁵ m/s. On their own k-mesh, these sums have 0.005 states per eV and atom at the Fermi level.", "The resistivity times λ is 6000 × 10⁻¹⁶ Ω m² in the ab plane and 3400 along c, with a harmonic mean of 4800. A product of over 999 isn't given as a value, since it is only rough, and the k-mesh's noise can make it far too low.", "With under 0.02 states per eV and atom at the Fermi level the sums are unsure, since the k-meshes may miss or misjudge such small pockets of carriers. The valence and conduction bands overlap by next to nothing, if at all, so the number of carriers depends strongly on the temperature.", "These figures aren't settled: between the two densest k-meshes that were used, the lowest, the middle and the highest plasma frequency differ by 0.01, 0.01 and 0.02 eV, and their root mean square by 7%.", "A plasma frequency under 0.2 eV may be mostly the k-mesh's noise.", "A check of the slopes at some points suggests that the interpolation makes the plasma frequency about 4% too low.", "The remaining notes are on the crystal's structure and ground state.", "Another structure of this formula, one from Alexandria in space group R-3m too but 13% smaller in volume, lies 105 meV per atom below the crystal.", "The ground state's bands, in r²SCAN+rVV10, touch or overlap only slightly, and that functional can close a real gap."]}, "run_times": {"this_property": ["r²SCAN+rVV10 single point with band energies, 2 runs (5 atoms, 121 k-points): 9 s (bands at 49 k-points) and 15 s (bands at 130 k-points) on 4 vCPUs (AMD EPYC).", "r²SCAN+rVV10 single point with band energies, 11 runs (5 atoms, 121 k-points): from 6 s (bands at 320 k-points) to 34 s (bands at 2,714 k-points) on 16 vCPUs (AMD EPYC), summing to 3.3 min.", "BoltzTraP2, band interpolation and Boltzmann transport, 5 runs (5 atoms, 2 bands): from 2 s (49 irreducible k-points) to 26 s (2,312 irreducible k-points) on 4 vCPUs, summing to 39 s.", "BoltzTraP2, band interpolation and Boltzmann transport (5 atoms, 2 bands, 8,140 irreducible k-points): 4.5 min on 32 vCPUs (AMD EPYC).", "Together these used 3.3 vCPU-hours."]}}